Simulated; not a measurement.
{"formula": "In2(BF4)F", "space_group": "Cm", "property": "infrared spectrum", "method": {"name": "r²SCAN+rVV10, from the harmonic vibrations at Γ and the Born charges, with the response to a field in r²SCAN", "program": "dft", "known_error": "In our tests of r²SCAN on 200 measured infrared and Raman lines of 41 crystals, half of the frequencies were within 1.6% and nine in ten within 7%, soft ones worst, but no intensity was compared with a measurement."}, "notes": ["By symmetry, the optical modes are 12A′ + 9A″, seen in both Raman and infrared spectra.", "Only a few kinds of bond are examined in naming a mode's motion, so it may also stretch others.", "The lines are at their harmonic, transverse frequencies. Stability away from Γ wasn't calculated. Intensities are areas, averaged over directions and for a mole of the formula as it's written. A relative one has the largest as 100. Brackets give the direction of the field that is absorbed. Only the main shares of the kinetic energy are given.", "The remaining notes are on the crystal's structure and ground state.", "The gap of a halide in r²SCAN+rVV10 is typically 25 to 35% too narrow, by our tests."], "caution": "Some of these results are doubtful; see the notes after them.", "structure": {"cell": {"a": 5.496, "b": 8.391, "c": 5.816, "beta": 104.47}, "sites": [["In", "4b", 0, 0.2232, 0], ["B", "2a", 0.3703, 0, 0.4653], ["F", "2a", 0.1222, 0, 0.3071], ["F", "2a", 0.5452, 0, 0.3303], ["F", "2a", 0.9545, 0, 0.8119], ["F", "4b", 0.3922, 0.1382, 0.6023]], "relaxed_in": "r²SCAN+rVV10", "starting_structure": "a calculated one from the Alexandria database"}, "values": {"infrared_active_lines": 21, "strongest_line_cm-1": 1085, "its_intensity_km_per_mol": 912, "total_intensity_km_per_mol": 3529, "highest_polar_longitudinal_frequency_cm-1": 1150, "lines": [{"frequency_cm-1": 33, "symmetry": "A″ (∥ b)", "relative_intensity": 0, "raman_active": true, "kinetic_energy": "F 72%, In 26%"}, {"frequency_cm-1": 58, "symmetry": "A′ (⊥ b)", "relative_intensity": 12, "raman_active": true, "kinetic_energy": "F 64%, In 28%", "motion": "shifts BF₄ groups"}, {"frequency_cm-1": 72, "symmetry": "A″ (∥ b)", "relative_intensity": 0, "raman_active": true, "kinetic_energy": "In 65%, F 33%"}, {"frequency_cm-1": 86, "symmetry": "A″ (∥ b)", "relative_intensity": 3, "raman_active": true, "kinetic_energy": "F 79%, In 21%", "motion": "turns BF₄ groups"}, {"frequency_cm-1": 93, "symmetry": "A′ (⊥ b)", "relative_intensity": 0, "raman_active": true, "kinetic_energy": "F 95%", "motion": "turns BF₄ groups"}, {"frequency_cm-1": 103, "symmetry": "A″ (∥ b)", "relative_intensity": 8, "raman_active": true, "kinetic_energy": "F 84%", "motion": "stretches In–F"}, {"frequency_cm-1": 104, "symmetry": "A′ (⊥ b)", "relative_intensity": 10, "raman_active": true, "kinetic_energy": "F 89%"}, {"frequency_cm-1": 112, "symmetry": "A′ (⊥ b)", "relative_intensity": 9, "raman_active": true, "kinetic_energy": "In 74%, F 25%"}, {"frequency_cm-1": 137, "symmetry": "A′ (⊥ b)", "relative_intensity": 8, "raman_active": true, "kinetic_energy": "F 65%, In 31%"}, {"frequency_cm-1": 239, "symmetry": "A″ (∥ b)", "relative_intensity": 0, "raman_active": true, "kinetic_energy": "In 100%"}, {"frequency_cm-1": 295, "symmetry": "A′ (⊥ b)", "relative_intensity": 5, "raman_active": true, "kinetic_energy": "F 84%, In 16%", "motion": "stretches In–F"}, {"frequency_cm-1": 351, "symmetry": "A″ (∥ b)", "relative_intensity": 2, "raman_active": true, "kinetic_energy": "F 100%", "motion": "bends BF₄ groups"}, {"frequency_cm-1": 352, "symmetry": "A′ (⊥ b)", "relative_intensity": 0, "raman_active": true, "kinetic_energy": "F 99%", "motion": "bends BF₄ groups"}, {"frequency_cm-1": 363, "symmetry": "A″ (∥ b)", "relative_intensity": 38, "raman_active": true, "kinetic_energy": "F 93%", "motion": "stretches In–F"}, {"frequency_cm-1": 500, "symmetry": "A′ (⊥ b)", "relative_intensity": 0, "raman_active": true, "kinetic_energy": "F 91%", "motion": "bends BF₄ groups"}, {"frequency_cm-1": 505, "symmetry": "A′ (⊥ b)", "relative_intensity": 0, "raman_active": true, "kinetic_energy": "F 94%", "motion": "bends BF₄ groups"}, {"frequency_cm-1": 526, "symmetry": "A″ (∥ b)", "relative_intensity": 0, "raman_active": true, "kinetic_energy": "F 92%", "motion": "bends BF₄ groups"}, {"frequency_cm-1": 761, "symmetry": "A′ (⊥ b)", "relative_intensity": 3, "raman_active": true, "kinetic_energy": "F 96%", "motion": "stretches B–F symmetrically"}, {"frequency_cm-1": 929, "symmetry": "A′ (⊥ b)", "relative_intensity": 99, "raman_active": true, "kinetic_energy": "B 79%, F 21%", "motion": "stretches B–F antisymmetrically"}, {"frequency_cm-1": 1056, "symmetry": "A″ (∥ b)", "relative_intensity": 88, "raman_active": true, "kinetic_energy": "B 81%, F 19%", "motion": "stretches B–F antisymmetrically"}, {"frequency_cm-1": 1085, "symmetry": "A′ (⊥ b)", "relative_intensity": 100, "raman_active": true, "kinetic_energy": "B 79%, F 21%", "motion": "stretches B–F antisymmetrically"}]}, "ground_state": {"method": "r²SCAN+rVV10", "program": "dft", "energy_above_hull_meV_per_atom": 38, "magnetic_order": "none"}, "notes_on_the_results": {"notes": ["The second strongest line, at 929 cm⁻¹, is 99% as strong as the strongest, so a small error could make them change places.", "The Born charges, as means over directions and each element's atoms, are 1.85 for In, 2.58 for B and −1.26 for F. A line's dipole needn't follow from the mean Born charges, since their principal values run from 2.04 to 3.18 for B and from −2.45 to −0.63 for F."]}, "run_times": {"this_property": ["r²SCAN+rVV10 finite-difference Γ-point phonons with their ground state, 2 runs (8 atoms): 1.8 min (180 k-points) and 4.3 min (648 k-points) on 16 vCPUs (Intel Xeon).", "r²SCAN DFPT permittivity and Born charges with their ground state (8 atoms, 180 k-points, 500-point k-mesh for the density and further k-points of its own for the field's response): 66 s on 16 vCPUs (Intel Xeon).", "Together these used 1.9 vCPU-hours."]}}